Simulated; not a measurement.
{"series": "Exchange of Cp in RuCp2 with a co-reactant, in the gas", "what_changes": "the co-reactant", "about": "These values are gathered from the members' own records, and the series may have further members that aren't given here. A pair of members is compared in the methods that have both. The methods disagree on it if two put it in opposite orders, each by more than any stated margin, and it's otherwise too close to tell if one is within that margin. Signs are counted likewise. A percentage is null where the mean size is within the margin. Agreement between methods doesn't show that they're right.", "quantities": [{"quantity": "the reaction's enthalpy at 298 K, in kJ/mol", "methods_and_checks": ["Single points, in Gaussian bases, on PBE0-D3(BJ) structures, with shared vibrational and spin–orbit terms. CCSD(T) is in a triple-zeta basis, with MP2's correction to quadruple zeta. A member may never have been made. The check that follows covers only the members that are marked as within it. On 30 measured exchange enthalpies (nearly all the mean, per ligand, of replacing all of a centre's halides, methyls or hydrides with HF or water), ωB97M-V is off by a mean of 5 kJ/mol (11%), and passes the marks that were set beforehand."], "members": [{"member": "H2, which leaves H on the centre and gives H–Cp", "ωB97M-V": 356.6, "PBE0-D3(BJ)": 357.8, "r²SCAN-D4": 358.8, "ωB97M(2)": 392.3, "CCSD(T)": 374.6}, {"member": "HF, which leaves F on the centre and gives H–Cp", "ωB97M-V": 252.2, "PBE0-D3(BJ)": 257.0, "r²SCAN-D4": 238.7, "ωB97M(2)": 280.4, "CCSD(T)": 269.6}, {"member": "NH3, which leaves NH2 on the centre and gives H–Cp", "ωB97M-V": 300.1, "PBE0-D3(BJ)": 298.2, "r²SCAN-D4": 289.0, "ωB97M(2)": 325.3, "CCSD(T)": 308.6}, {"member": "H2O, which leaves OH on the centre and gives H–Cp", "ωB97M-V": 271.8, "PBE0-D3(BJ)": 273.1, "r²SCAN-D4": 256.9, "ωB97M(2)": 296.0, "CCSD(T)": 283.3}], "agreement": {"margin": 4.0, "all methods": {"on_each_member's_sign": {"agree": 4, "disagree": 0}, "on_each_pair's_order": {"agree": 6, "disagree": 0}}, "PBE0-D3(BJ) against ωB97M-V": {"on_each_member's_sign": {"agree": 4, "disagree": 0}, "on_each_pair's_order": {"agree": 6, "disagree": 0}, "mean_difference": 1.35, "mean_absolute_difference_as_percent_of_the_mean_size": 0.8, "mean_absolute_difference_in_changes_between_members_as_percent_of_their_mean_size": 5.9}, "r²SCAN-D4 against ωB97M-V": {"on_each_member's_sign": {"agree": 4, "disagree": 0}, "on_each_pair's_order": {"agree": 6, "disagree": 0}, "mean_difference": -9.33, "mean_absolute_difference_as_percent_of_the_mean_size": 3.5, "mean_absolute_difference_in_changes_between_members_as_percent_of_their_mean_size": 15.7}, "ωB97M(2) against ωB97M-V": {"on_each_member's_sign": {"agree": 4, "disagree": 0}, "on_each_pair's_order": {"agree": 6, "disagree": 0}, "mean_difference": 28.3, "mean_absolute_difference_as_percent_of_the_mean_size": 9.6, "mean_absolute_difference_in_changes_between_members_as_percent_of_their_mean_size": 11.0}, "CCSD(T) against ωB97M-V": {"on_each_member's_sign": {"agree": 4, "disagree": 0}, "on_each_pair's_order": {"agree": 6, "disagree": 0}, "mean_difference": 13.9, "mean_absolute_difference_as_percent_of_the_mean_size": 4.7, "mean_absolute_difference_in_changes_between_members_as_percent_of_their_mean_size": 10.1}}}, {"quantity": "the saddle point's enthalpy over the separate reactants at 298 K, in kJ/mol", "methods_and_checks": ["Single points, in Gaussian bases, on PBE0-D3(BJ) structures, with shared vibrational and spin–orbit terms. CCSD(T) is in a triple-zeta basis, with MP2's correction to quadruple zeta. A member may never have been made. The check that follows covers only the members that are marked as within it. A check on 9 measured activation energies (of β-hydride elimination from alkyls of B, Al and Ga, and of the decay of SiH4, Si2H6 and GeH4) missed its marks, as only 5 gave a saddle in PBE0. With ωB97M-V added for such saddles, 9 of the same cases give one, and ωB97M-V is off by a mean of 10 kJ/mol (6.3%), and most on Si2H6, whose saddle lies under its products. Its changes between like molecules are 83% off, and too few are clear for a verdict. Any complex of the two reactants isn't calculated here. Where a Lewis acid meets a base such as NH3 or H2O, the barrier from their complex can be higher by 100 kJ/mol or more."], "members": [{"member": "H2, which leaves H on the centre and gives H–Cp", "note": "In enthalpy the saddle lies below the separate products, so parting those takes more than this barrier. Oxidative addition followed by reductive elimination, a common path on a centre with d electrons to spare, wasn't searched.", "ωB97M-V": 207.0, "PBE0-D3(BJ)": 193.4, "r²SCAN-D4": 182.2, "ωB97M(2)": 211.2, "CCSD(T)": 198.5}, {"member": "HF, which leaves F on the centre and gives H–Cp", "note": "In enthalpy the saddle lies below the separate products, so parting those takes more than this barrier.", "ωB97M-V": 183.7, "PBE0-D3(BJ)": 174.3, "r²SCAN-D4": 145.3, "ωB97M(2)": 193.5, "CCSD(T)": 195.6}, {"member": "NH3, which leaves NH2 on the centre and gives H–Cp", "note": "In enthalpy the saddle lies below the separate products, so parting those takes more than this barrier.", "ωB97M-V": 244.1, "PBE0-D3(BJ)": 219.0, "r²SCAN-D4": 195.1, "ωB97M(2)": 241.5, "CCSD(T)": 235.1}, {"member": "H2O, which leaves OH on the centre and gives H–Cp", "note": "In enthalpy the saddle lies below the separate products, so parting those takes more than this barrier.", "ωB97M-V": 223.4, "PBE0-D3(BJ)": 206.7, "r²SCAN-D4": 178.3, "ωB97M(2)": 225.9, "CCSD(T)": 223.5}], "agreement": {"margin": 4.0, "all methods": {"on_each_member's_sign": {"agree": 4, "disagree": 0}, "on_each_pair's_order": {"agree": 4, "disagree": 0, "too_close_to_tell": 2}}, "PBE0-D3(BJ) against ωB97M-V": {"on_each_member's_sign": {"agree": 4, "disagree": 0}, "on_each_pair's_order": {"agree": 6, "disagree": 0}, "mean_difference": -16.2, "mean_absolute_difference_as_percent_of_the_mean_size": 7.6, "mean_absolute_difference_in_changes_between_members_as_percent_of_their_mean_size": 25.4}, "r²SCAN-D4 against ωB97M-V": {"on_each_member's_sign": {"agree": 4, "disagree": 0}, "on_each_pair's_order": {"agree": 5, "disagree": 0, "too_close_to_tell": 1}, "mean_difference": -39.3, "mean_absolute_difference_as_percent_of_the_mean_size": 18.3, "mean_absolute_difference_in_changes_between_members_as_percent_of_their_mean_size": 40.1}, "ωB97M(2) against ωB97M-V": {"on_each_member's_sign": {"agree": 4, "disagree": 0}, "on_each_pair's_order": {"agree": 6, "disagree": 0}, "mean_difference": 3.48, "mean_absolute_difference_as_percent_of_the_mean_size": 2.2, "mean_absolute_difference_in_changes_between_members_as_percent_of_their_mean_size": 19.7}, "CCSD(T) against ωB97M-V": {"on_each_member's_sign": {"agree": 4, "disagree": 0}, "on_each_pair's_order": {"agree": 5, "disagree": 0, "too_close_to_tell": 1}, "mean_difference": -1.38, "mean_absolute_difference_as_percent_of_the_mean_size": 3.4, "mean_absolute_difference_in_changes_between_members_as_percent_of_their_mean_size": 36.1}}}]}